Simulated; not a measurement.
{"formula": "Sc2Mo", "space_group": "P4/nmm", "property": "plasma frequency and Fermi velocity", "method": {"name": "r²SCAN", "program": "The DFT code and BoltzTraP2 26.3.1", "known_error": "In our tests on 28 metals, its plasma frequencies missed the measured ones by 13% in the median and were mostly too high, most of all in the magnets Fe and FeSn, at 1.7 and 2.6 times the measured."}, "notes": ["BoltzTraP2 interpolated the bands from 396 irreducible k-points. The sums over the Fermi surface are at 300 K, without spin–orbit coupling. The plasma frequency is Drude's, unscreened. All electrons are taken to have one mean free path λ, which isn't calculated. Correlations that make electrons heavier are left out.", "These are the figures of the magnetic order that is given, and can change much with that order.", "The remaining notes are on the crystal's structure and ground state.", "r²SCAN can give a metal moments that are too large, or that the real one lacks, and can choose the wrong order."], "caution": "The crystal's structure or ground state is in some doubt; see the notes after the results.", "structure": {"origin_choice": 2, "cell": {"a": 3.224, "c": 12.328}, "sites": [["Sc", "2c", 0.25, 0.25, 0.0914], ["Sc", "2c", 0.25, 0.25, 0.7002], ["Mo", "2c", 0.25, 0.25, 0.444]], "relaxed_in": "r²SCAN", "starting_structure": "a calculated one from the Alexandria database"}, "values": {"plasma_frequency_eV": 2.75, "rms_fermi_velocity_1e5_m_per_s": 2.88, "resistivity_times_mean_free_path_1e-16_ohm_m2": 19.9, "lowest_plasma_frequency_eV": 1.9, "highest_plasma_frequency_eV": 3.09, "resistivity_times_mean_free_path_along_best_axis_1e-16_ohm_m2": 16.2, "resistivity_times_mean_free_path_along_worst_axis_1e-16_ohm_m2": 36.0, "spin_polarisation_of_current_percent": -8}, "ground_state": {"method": "r²SCAN", "program": "dft", "energy_above_hull_meV_per_atom": 45, "magnetic_order": "ferromagnetic", "kind_of_order_is_decided_in_this_method": false}, "notes_on_the_results": {"notes": ["The plasma frequency is 3.09 eV in the ab plane and 1.90 along c, with a root mean square of 2.75.", "The resistivity times λ is 16.2 × 10⁻¹⁶ Ω m² in the ab plane and 36.0 along c, with a harmonic mean of 19.9.", "The mean plasma frequency is 1.86 eV for the majority spin and 2.02 eV for the minority spin, which add in squares. In these sums the two spins have 0.29 and 0.46 states per eV and atom, with root-mean-square velocities of 3.13 and 2.70 × 10⁵ m/s. With one relaxation time, the current's spin polarisation is 8%, in favour of the minority spin.", "The remaining notes are on the crystal's structure and ground state.", "The magnetic order is undecided, since the lowest states are too close to rank with confidence."]}, "run_times": {"this_property": ["r²SCAN single point with band energies, 5 runs (6 atoms, 800 k-points, spin-polarised): from 40 s (bands at 320 k-points) to 1.8 min (bands at 396 k-points) on 4 vCPUs, summing to 5.6 min.", "BoltzTraP2, band interpolation and Boltzmann transport, 3 runs (6 atoms, 15 bands): from 6 s (72 irreducible k-points) to 10 s (396 irreducible k-points) on 4 vCPUs (AMD EPYC), summing to 22 s.", "Together these used 24 vCPU-minutes."]}}